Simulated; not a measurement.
{"formula": "KLiBeF4", "space_group": "P6_3", "property": "infrared spectrum", "method": {"name": "r²SCAN, from the harmonic vibrations at Γ and the Born charges", "program": "dft", "known_error": "In our tests of r²SCAN on 200 measured infrared and Raman lines of 41 crystals, half of the frequencies were within 1.6% and nine in ten within 7%, soft ones worst, but no intensity was compared with a measurement."}, "notes": ["By symmetry, the optical modes are 7E2, seen in Raman spectra alone; 6A + 6E1, seen in both Raman and infrared spectra; and 7B, seen in neither.", "Only a few kinds of bond are examined in naming a mode's motion, so it may also stretch others.", "The lines are at their harmonic, transverse frequencies. Stability away from Γ wasn't calculated. Intensities are areas, averaged over directions and for a mole of the formula as it's written. A relative one has the largest as 100, and is null where symmetry forbids the line. Brackets give the direction of the field that is absorbed. Only the main shares of the kinetic energy are given.", "The remaining notes are on the crystal's structure and ground state.", "The gap of a halide in r²SCAN is typically 25 to 35% too narrow, by our tests."], "values": {"infrared_active_lines": 12, "strongest_line_cm-1": 818, "its_intensity_km_per_mol": 861, "total_intensity_km_per_mol": 2083, "highest_polar_longitudinal_frequency_cm-1": 905, "lines": [{"frequency_cm-1": 56, "symmetry": "E2", "relative_intensity": null, "raman_active": true, "kinetic_energy": "F 90%"}, {"frequency_cm-1": 63, "symmetry": "E1 (⊥ c)", "relative_intensity": 0, "raman_active": true, "kinetic_energy": "F 99%", "motion": "turns BeF₄ groups"}, {"frequency_cm-1": 100, "symmetry": "E2", "relative_intensity": null, "raman_active": true, "kinetic_energy": "K 93%"}, {"frequency_cm-1": 123, "symmetry": "E1 (⊥ c)", "relative_intensity": 13, "raman_active": true, "kinetic_energy": "K 69%, F 27%"}, {"frequency_cm-1": 130, "symmetry": "E2", "relative_intensity": null, "raman_active": true, "kinetic_energy": "F 89%"}, {"frequency_cm-1": 132, "symmetry": "A (∥ c)", "relative_intensity": 8, "raman_active": true, "kinetic_energy": "K 70%, F 26%"}, {"frequency_cm-1": 152, "symmetry": "B", "relative_intensity": null, "raman_active": false, "kinetic_energy": "K 89%"}, {"frequency_cm-1": 178, "symmetry": "B", "relative_intensity": null, "raman_active": false, "kinetic_energy": "F 83%", "motion": "shifts BeF₄ groups"}, {"frequency_cm-1": 219, "symmetry": "A (∥ c)", "relative_intensity": 0, "raman_active": true, "kinetic_energy": "F 98%", "motion": "turns BeF₄ groups"}, {"frequency_cm-1": 229, "symmetry": "B", "relative_intensity": null, "raman_active": false, "kinetic_energy": "F 94%", "motion": "turns BeF₄ groups"}, {"frequency_cm-1": 245, "symmetry": "E2", "relative_intensity": null, "raman_active": true, "kinetic_energy": "F 95%", "motion": "bends BeF₄ groups"}, {"frequency_cm-1": 266, "symmetry": "E1 (⊥ c)", "relative_intensity": 1, "raman_active": true, "kinetic_energy": "F 97%", "motion": "bends BeF₄ groups"}, {"frequency_cm-1": 352, "symmetry": "B", "relative_intensity": null, "raman_active": false, "kinetic_energy": "F 61%, Li 31%", "motion": "bends BeF₄ groups"}, {"frequency_cm-1": 362, "symmetry": "A (∥ c)", "relative_intensity": 9, "raman_active": true, "kinetic_energy": "F 74%, Li 21%", "motion": "bends BeF₄ groups"}, {"frequency_cm-1": 375, "symmetry": "E1 (⊥ c)", "relative_intensity": 10, "raman_active": true, "kinetic_energy": "F 78%, Li 15%", "motion": "bends BeF₄ groups"}, {"frequency_cm-1": 375, "symmetry": "E2", "relative_intensity": null, "raman_active": true, "kinetic_energy": "F 79%", "motion": "bends BeF₄ groups"}, {"frequency_cm-1": 484, "symmetry": "B", "relative_intensity": null, "raman_active": false, "kinetic_energy": "F 61%, Li 37%"}, {"frequency_cm-1": 499, "symmetry": "A (∥ c)", "relative_intensity": 12, "raman_active": true, "kinetic_energy": "Li 67%, F 30%"}, {"frequency_cm-1": 522, "symmetry": "E1 (⊥ c)", "relative_intensity": 38, "raman_active": true, "kinetic_energy": "Li 75%, F 24%"}, {"frequency_cm-1": 523, "symmetry": "E2", "relative_intensity": null, "raman_active": true, "kinetic_energy": "Li 75%, F 24%"}, {"frequency_cm-1": 589, "symmetry": "A (∥ c)", "relative_intensity": 0, "raman_active": true, "kinetic_energy": "F 95%", "motion": "stretches Be–F symmetrically"}, {"frequency_cm-1": 624, "symmetry": "B", "relative_intensity": null, "raman_active": false, "kinetic_energy": "F 70%, Li 29%", "motion": "stretches Be–F symmetrically"}, {"frequency_cm-1": 795, "symmetry": "A (∥ c)", "relative_intensity": 49, "raman_active": true, "kinetic_energy": "Be 82%, F 18%", "motion": "stretches Be–F antisymmetrically"}, {"frequency_cm-1": 818, "symmetry": "E1 (⊥ c)", "relative_intensity": 100, "raman_active": true, "kinetic_energy": "Be 83%, F 17%", "motion": "stretches Be–F antisymmetrically"}, {"frequency_cm-1": 820, "symmetry": "E2", "relative_intensity": null, "raman_active": true, "kinetic_energy": "Be 83%, F 17%", "motion": "stretches Be–F antisymmetrically"}, {"frequency_cm-1": 874, "symmetry": "B", "relative_intensity": null, "raman_active": false, "kinetic_energy": "Be 78%, F 21%", "motion": "stretches Be–F antisymmetrically"}]}, "structure": {"cell": {"a": 5.016, "c": 8.602}, "sites": [["K", "2a", 0, 0, 0], ["Li", "2b", "1/3", "2/3", 0.1949], ["Be", "2b", "1/3", "2/3", 0.8028], ["F", "2b", "1/3", "2/3", 0.9832], ["F", "6c", 0.0395, 0.6654, 0.7472]], "relaxed_in": "r²SCAN", "starting_structure": "a calculated one from the Materials Project"}, "ground_state": {"method": "r²SCAN", "program": "dft", "energy_above_hull_meV_per_atom": 0, "magnetic_order": "none"}, "notes_on_the_results": {"notes": ["The Born charges, as means over directions and each element's atoms, are 1.15 for K, 0.99 for Li, 1.72 for Be and −0.97 for F. A line's dipole needn't follow from the mean Born charges, since their principal values run from −1.32 to −0.78 for F."]}, "run_times": {"this_property": ["r²SCAN DFPT Γ-point phonons, permittivity and Born charges with their ground state (14 atoms, 75 k-points, further k-points of its own for the field's response): 21 s on 16 vCPUs (AMD EPYC)."]}}